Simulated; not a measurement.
{"material": "amorphous Ti₀.₆Si₀.₄O₂ on monolayer MoSe₂", "family": "amorphous insulators on monolayer channels", "design": {"channel": "MoSe2", "host": "Ti", "guest": "Si", "share": 0.4, "nitrogen": 0}, "what": "one periodic stack of amorphous Ti₀.₆Si₀.₄O₂ and monolayer MoSe₂, with two interfaces", "formula": "Mo12Ti26H8O90Se24Si17", "method": "A stack is periodic, with one perfect trigonal prismatic sheet of 12 formula units between the two faces of a film of the insulator. The film was melted and quenched alone by the learned potential PET-MAD, with every mass set to 25 u, and four hydrogens on each face, which extra anions balance (two H₂O in an oxide). Restraints kept it within 21 Å, the anions apart, and each hydrogen on an anion near its face. That potential, with D3's dispersion, laid the sheet on the film and set the stack's height. Then r²SCAN+rVV10 relaxed its atoms for up to about eight steps at Γ, and r²SCAN at one other k-point lined up the sheet and the film's middle by the potentials at their atoms. The insulator's edges are medians over 6 cells of the glass alone, which PET-MAD quenched and r²SCAN relaxed. They are from PBE0 with 1/ε∞ of exact exchange, in one snapshot of PET-MAD's zero-point and 300 K vibrations. The sheet is cut from the 2H crystal, as r²SCAN+rVV10 relaxes that. Its edges are the free sheet's in HSE06, each moved as spin–orbit coupling moves r²SCAN's. The code is our DFT code, but for the crystal, the spin–orbit shifts and the glass's ε∞, which are VASP's.", "check_against_measurements": {"summary": "This method failed its check, against 20 barriers for holes by photoemission on MoS₂ and WS₂ of one or more layers. A change of insulator was 1.31 eV off (root mean square), where 0.5 was allowed and predicting no change gives 1.28. The values were 1.0 eV off, and the worst, one each of TiO₂ and ZnO, 2.5 eV. Three changes of channel on silica were 0.95 eV off, against 0.57. Six conduction edges by internal photoemission were from 0.4 eV too low to 1.4 eV too high. These figures are from before hydrogen was tethered to the anions in the melt. The channel's gap, which the barrier for electrons subtracts, is unchecked, as are the density, the permittivity and the bonds.", "properties": {}}, "caveats": ["The barriers rest on the dipoles of the film's faces, which the potential and the assumed amount of hydrogen set, and the standard errors leave that out. The potential feels no long-range field, and nothing keeps a film unpolarised. So a stack's barriers are for the film's middle, between faces whose own can differ by 2 eV. An insulator that is grown on a sheet may meet it quite differently, and its screening of the sheet's gap isn't included.", "A stack has a gap if r²SCAN gives it over 0.3 eV at its one k-point. The others are averaged in, and the mean is unsound if they are the majority.", "By our own rule, a cell is partly crystallised if its cations' strongest Bragg peak is over half a perfect crystal's. Glassy ones have 0.15 to 0.4 of it, and some lie between.", "The hybrid's gaps of these glasses can miss those of real films by about 2 eV either way. Silica's is 9.9 eV against a measured 8.9 (Afanas'ev and Stesmans, 2000).", "The quick quench leaves defects in some films, such as molecules of water, or silicon with under four anions."], "this_stack": {"electron_barrier_ev": 0.485, "hole_barrier_ev": 3.835, "r2scan_gap_at_one_k_point_ev": 1.178}, "mean_of_all_stacks": {"electron_barrier_ev": 0.652, "hole_barrier_ev": 3.668, "percent_with_a_gap": 93.75}, "partly_crystallised": false, "strongest_bragg_peak_of_the_cations": 0.339, "closest_pair_across_without_hydrogen": {"atoms": "Se–O", "angstrom": 2.93}, "hydrogens_on_no_anion": 0, "oxygens_with_two_or_more_hydrogens": 0, "silicons_with_under_four_anions": 0, "quench_ps": 13.8, "structure_from_learned_potential": {"lattice_angstrom": [[11.46, 0.0, 0.0], [-5.73, 9.924, 0.0], [0.0, 0.0, 26.216]], "sites_fractional": [["Mo", 0.1633, 0.6643, 0.0579], ["Se", 0.8303, 0.332, 0.9941], ["Se", 0.8289, 0.3313, 0.1199], ["Mo", 0.3288, 0.9973, 0.0573], ["Se", 0.9975, 0.6661, 0.995], ["Se", 0.9958, 0.6644, 0.1209], ["Mo", 0.1632, 0.1657, 0.0582], ["Se", 0.8308, 0.8327, 0.9942], ["Se", 0.8294, 0.8326, 0.1209], ["Mo", 0.3297, 0.4977, 0.0579], ["Se", 0.9973, 0.1651, 0.9945], ["Se", 0.9958, 0.1654, 0.1211], ["Mo", 0.4965, 0.8316, 0.0573], ["Se", 0.1636, 0.4981, 0.9945], ["Se", 0.1626, 0.4975, 0.1209], ["Mo", 0.4957, 0.3317, 0.0575], ["Se", 0.1617, 0.9984, 0.9955], ["Se", 0.1634, 0.9987, 0.1212], ["Mo", 0.664, 0.6666, 0.0574], ["Se", 0.3292, 0.3313, 0.9946], ["Se", 0.3306, 0.3324, 0.1212], ["Mo", 0.8305, 0.9988, 0.0574], ["Se", 0.4961, 0.6644, 0.9944], ["Se", 0.4969, 0.6657, 0.1205], ["Mo", 0.663, 0.1643, 0.0567], ["Se", 0.3292, 0.8308, 0.9943], ["Se", 0.3297, 0.8313, 0.1208], ["Mo", 0.83, 0.4986, 0.0574], ["Se", 0.4954, 0.1648, 0.9938], ["Se", 0.4962, 0.164, 0.1191], ["Mo", 0.9958, 0.8322, 0.0582], ["Se", 0.6628, 0.4986, 0.9949], ["Se", 0.6634, 0.4996, 0.12], ["Mo", 0.9967, 0.3314, 0.0575], ["Se", 0.6635, 0.9977, 0.9939], ["Se", 0.6631, 0.9982, 0.1198], ["O", 0.312, 0.1806, 0.6882], ["Si", 0.4864, 0.3766, 0.259], ["O", 0.8578, 0.9262, 0.3383], ["O", 0.8696, 0.2433, 0.3685], ["O", 0.1453, 0.3395, 0.2769], ["Ti", 0.5252, 0.8315, 0.431], ["Ti", 0.7027, 0.1669, 0.7424], ["O", 0.4873, 0.389, 0.5808], ["O", 0.3723, 0.4905, 0.3367], ["O", 0.9354, 0.8896, 0.4748], ["O", 0.5929, 0.2756, 0.5278], ["Ti", 0.1462, 0.2851, 0.8144], ["O", 0.1237, 0.153, 0.4691], ["O", 0.9584, 0.1366, 0.6102], ["O", 0.6306, 0.6589, 0.6428], ["Si", 0.7842, 0.782, 0.647], ["O", 0.656, 0.3135, 0.6252], ["O", 0.9645, 0.5569, 0.8169], ["Ti", 0.3456, 0.4137, 0.5904], ["O", 0.5968, 0.4324, 0.3048], ["O", 0.8385, 0.1009, 0.7472], ["O", 0.2013, 0.0225, 0.8805], ["O", 0.6592, 0.1676, 0.2214], ["Ti", 0.325, 0.8217, 0.5207], ["O", 0.1113, 0.5251, 0.3288], ["O", 0.819, 0.684, 0.3348], ["O", 0.6497, 0.2054, 0.3197], ["O", 0.9789, 0.3111, 0.4783], ["Ti", 0.4589, 0.6178, 0.2864], ["O", 0.634, 0.739, 0.2959], ["O", 0.3263, 0.0746, 0.3587], ["Si", 0.6281, 0.6623, 0.788], ["Ti", 0.7581, 0.0, 0.8054], ["Si", 0.8413, 0.9621, 0.4735], ["Ti", 0.0593, 0.1604, 0.5533], ["O", 0.1295, 0.8951, 0.4183], ["O", 0.8882, 0.497, 0.5013], ["Si", 0.4976, 0.616, 0.6778], ["O", 0.0892, 0.2487, 0.363], ["O", 0.3773, 0.4623, 0.6624], ["O", 0.6352, 0.9657, 0.3819], ["O", 0.217, 0.2416, 0.6158], ["O", 0.9961, 0.6701, 0.5938], ["Ti", 0.897, 0.6702, 0.8226], ["Ti", 0.1176, 0.9714, 0.4767], ["O", 0.135, 0.9089, 0.6375], ["O", 0.7049, 0.201, 0.4568], ["O", 0.2619, 0.0401, 0.7823], ["O", 0.4766, 0.6804, 0.3991], ["O", 0.541, 0.1592, 0.729], ["Si", 0.327, 0.674, 0.6195], ["O", 0.1787, 0.5879, 0.6442], ["O", 0.8787, 0.8219, 0.5949], ["Si", 0.7953, 0.7933, 0.3037], ["O", 0.4377, 0.7149, 0.6647], ["O", 0.1559, 0.8287, 0.5102], ["Si", 0.0589, 0.4672, 0.676], ["O", 0.753, 0.6329, 0.7832], ["Si", 0.1947, 0.658, 0.2922], ["O", 0.8197, 0.6329, 0.8857], ["O", 0.2931, 0.3451, 0.8561], ["O", 0.2329, 0.3393, 0.7559], ["Si", 0.5369, 0.2793, 0.5846], ["O", 0.7779, 0.0783, 0.2885], ["O", 0.0244, 0.8466, 0.818], ["O", 0.5429, 0.2407, 0.4097], ["O", 0.7982, 0.4396, 0.3809], ["Ti", 0.8958, 0.0945, 0.6742], ["O", 0.2147, 0.7882, 0.3233], ["Ti", 0.7185, 0.262, 0.3837], ["O", 0.8172, 0.3296, 0.7685], ["O", 0.5955, 0.5243, 0.4067], ["O", 0.5414, 0.6284, 0.7361], ["Ti", 0.2733, 0.5205, 0.4994], ["Ti", 0.1949, 0.2699, 0.6913], ["O", 0.3409, 0.1179, 0.4606], ["O", 0.8633, 0.8142, 0.2474], ["O", 0.385, 0.8855, 0.4163], ["Ti", 0.5222, 0.1495, 0.4786], ["Si", 0.4502, 0.4004, 0.8397], ["Ti", 0.2398, 0.0839, 0.6192], ["O", 0.4579, 0.3222, 0.7888], ["O", 0.3421, 0.679, 0.2754], ["O", 0.8918, 0.0682, 0.4246], ["Si", 0.7432, 0.1948, 0.275], ["O", 0.7838, 0.9119, 0.6706], ["Ti", 0.7031, 0.5193, 0.3583], ["O", 0.8937, 0.0595, 0.5228], ["Ti", 0.2494, 0.312, 0.3224], ["O", 0.0374, 0.3638, 0.8176], ["Ti", 0.0327, 0.645, 0.5291], ["O", 0.1609, 0.6026, 0.5251], ["O", 0.4662, 0.9925, 0.5107], ["Ti", 0.7997, 0.0412, 0.3571], ["O", 0.3418, 0.2591, 0.2813], ["O", 0.8194, 0.2668, 0.5703], ["O", 0.0604, 0.5114, 0.7346], ["O", 0.0771, 0.1026, 0.8149], ["O", 0.524, 0.5616, 0.8307], ["O", 0.9157, 0.4292, 0.65], ["O", 0.4307, 0.5175, 0.4858], ["O", 0.6888, 0.818, 0.8039], ["Ti", 0.4288, 0.5018, 0.4169], ["Ti", 0.264, 0.8995, 0.3782], ["Ti", 0.8393, 0.3189, 0.5039], ["O", 0.0751, 0.3345, 0.676], ["O", 0.4648, 0.5017, 0.2398], ["Ti", 0.3983, 0.1759, 0.7471], ["O", 0.1053, 0.6371, 0.2408], ["Si", 0.3819, 0.1875, 0.4028], ["O", 0.7628, 0.1731, 0.6683], ["O", 0.1973, 0.3562, 0.5408], ["O", 0.0534, 0.1052, 0.6986], ["Ti", 0.0613, 0.2442, 0.4341], ["O", 0.2195, 0.4404, 0.4373], ["O", 0.3422, 0.8028, 0.5886], ["Si", 0.9849, 0.7851, 0.6251], ["Si", 0.9717, 0.4392, 0.7854], ["O", 0.359, 0.5829, 0.579], ["Si", 0.7877, 0.2939, 0.6279], ["O", 0.3417, 0.3015, 0.3924], ["O", 0.6803, 0.8678, 0.4686], ["O", 0.5374, 0.3226, 0.2124], ["O", 0.6313, 0.045, 0.7959], ["O", 0.8354, 0.075, 0.8665], ["O", 0.8877, 0.3349, 0.27], ["O", 0.1388, 0.0507, 0.5548], ["O", 0.5233, 0.3713, 0.8874], ["O", 0.8861, 0.7374, 0.6761], ["Ti", 0.0171, 0.3479, 0.3162], ["Si", 0.1404, 0.0029, 0.8228], ["O", 0.4053, 0.1313, 0.5964], ["O", 0.3909, 0.727, 0.4878], ["H", 0.6051, 0.0743, 0.2119], ["H", 0.5752, 0.2647, 0.2193], ["H", 0.9388, 0.7995, 0.2459], ["H", 0.0226, 0.5517, 0.2392], ["H", 0.617, 0.4393, 0.8913], ["H", 0.2641, 0.1134, 0.8906], ["H", 0.8748, 0.6417, 0.915], ["H", 0.8486, 0.162, 0.8757]]}, "structure_after_r2scan": {"lattice_angstrom": [[11.46, 0.0, 0.0], [-5.73, 9.924, 0.0], [0.0, 0.0, 26.216]], "sites_fractional": [["Mo", 0.1917, 0.7038, 0.0538], ["Se", 0.8587, 0.3716, 0.9897], ["Se", 0.857, 0.3707, 0.1169], ["Mo", 0.3569, 0.0355, 0.0531], ["Se", 0.0253, 0.7047, 0.9907], ["Se", 0.024, 0.7041, 0.1169], ["Mo", 0.1915, 0.2051, 0.0542], ["Se", 0.8581, 0.871, 0.9897], ["Se", 0.858, 0.8712, 0.1169], ["Mo", 0.3577, 0.5371, 0.0541], ["Se", 0.0259, 0.2053, 0.9901], ["Se", 0.024, 0.2042, 0.1173], ["Mo", 0.5237, 0.87, 0.0532], ["Se", 0.1916, 0.537, 0.9904], ["Se", 0.1909, 0.5372, 0.1176], ["Mo", 0.5237, 0.3702, 0.0535], ["Se", 0.1911, 0.0392, 0.9907], ["Se", 0.1915, 0.0373, 0.1172], ["Mo", 0.6915, 0.7047, 0.0534], ["Se", 0.3571, 0.3709, 0.9907], ["Se", 0.3584, 0.3707, 0.1176], ["Mo", 0.8591, 0.0376, 0.0532], ["Se", 0.5238, 0.7031, 0.9901], ["Se", 0.525, 0.7047, 0.1171], ["Mo", 0.692, 0.2042, 0.0527], ["Se", 0.3571, 0.8693, 0.9897], ["Se", 0.3578, 0.8703, 0.1171], ["Mo", 0.8572, 0.5371, 0.0535], ["Se", 0.524, 0.2032, 0.9899], ["Se", 0.5239, 0.2016, 0.1151], ["Mo", 0.0242, 0.8714, 0.0535], ["Se", 0.6902, 0.5369, 0.9905], ["Se", 0.6906, 0.5374, 0.1169], ["Mo", 0.0244, 0.371, 0.0537], ["Se", 0.6916, 0.0368, 0.9897], ["Se", 0.6917, 0.037, 0.1159], ["O", 0.3053, 0.1639, 0.6893], ["Si", 0.4806, 0.3783, 0.2601], ["O", 0.8617, 0.9299, 0.3358], ["O", 0.8674, 0.249, 0.3743], ["O", 0.136, 0.34, 0.2792], ["Ti", 0.5262, 0.8386, 0.4311], ["Ti", 0.6979, 0.1423, 0.7446], ["O", 0.4788, 0.3743, 0.5802], ["O", 0.3649, 0.4905, 0.3383], ["O", 0.9302, 0.8806, 0.4722], ["O", 0.5792, 0.2533, 0.527], ["Ti", 0.1084, 0.2365, 0.8198], ["O", 0.1148, 0.1452, 0.4708], ["O", 0.9544, 0.1407, 0.6076], ["O", 0.6163, 0.6401, 0.6446], ["Si", 0.7704, 0.764, 0.6453], ["O", 0.6393, 0.292, 0.6259], ["O", 0.9461, 0.5287, 0.8194], ["Ti", 0.3383, 0.3998, 0.592], ["O", 0.5886, 0.4303, 0.3071], ["O", 0.8338, 0.0721, 0.7444], ["O", 0.1491, 0.9309, 0.8738], ["O", 0.6576, 0.1709, 0.2243], ["Ti", 0.3096, 0.8109, 0.528], ["O", 0.1097, 0.525, 0.3351], ["O", 0.8148, 0.6845, 0.3346], ["O", 0.6461, 0.2029, 0.3216], ["O", 0.9672, 0.292, 0.4839], ["Ti", 0.4519, 0.6187, 0.2879], ["O", 0.6267, 0.7402, 0.3002], ["O", 0.315, 0.0807, 0.3613], ["Si", 0.6127, 0.6389, 0.7925], ["Ti", 0.775, 0.9847, 0.8047], ["Si", 0.8362, 0.9533, 0.4735], ["Ti", 0.0542, 0.1537, 0.5517], ["O", 0.1368, 0.8843, 0.4247], ["O", 0.8756, 0.4771, 0.5038], ["Si", 0.4859, 0.5979, 0.6812], ["O", 0.0792, 0.2422, 0.3647], ["O", 0.3654, 0.4435, 0.6656], ["O", 0.6393, 0.9573, 0.379], ["O", 0.2097, 0.2288, 0.6155], ["O", 0.9823, 0.6456, 0.5979], ["Ti", 0.8869, 0.6493, 0.8188], ["Ti", 0.1111, 0.9635, 0.4809], ["O", 0.1214, 0.8904, 0.6366], ["O", 0.6915, 0.1832, 0.4565], ["O", 0.2652, 0.0195, 0.7832], ["O", 0.4608, 0.685, 0.3988], ["O", 0.537, 0.1376, 0.7348], ["Si", 0.3155, 0.6551, 0.6229], ["O", 0.165, 0.5595, 0.6441], ["O", 0.8639, 0.7943, 0.5933], ["Si", 0.7884, 0.7923, 0.3033], ["O", 0.4229, 0.6945, 0.6692], ["O", 0.1402, 0.8119, 0.5161], ["Si", 0.0436, 0.4453, 0.6773], ["O", 0.7258, 0.5935, 0.7878], ["Si", 0.1925, 0.6609, 0.2997], ["O", 0.8549, 0.6732, 0.8839], ["O", 0.2645, 0.3091, 0.856], ["O", 0.2002, 0.2904, 0.7597], ["Si", 0.5235, 0.2599, 0.5835], ["O", 0.8017, 0.1044, 0.2906], ["O", 0.0144, 0.8095, 0.793], ["O", 0.5361, 0.2423, 0.4118], ["O", 0.7903, 0.4399, 0.3836], ["Ti", 0.89, 0.0802, 0.6702], ["O", 0.2355, 0.7917, 0.3354], ["Ti", 0.7107, 0.2616, 0.3856], ["O", 0.815, 0.3051, 0.7673], ["O", 0.5918, 0.5346, 0.4065], ["O", 0.5318, 0.6146, 0.7393], ["Ti", 0.2694, 0.5191, 0.5015], ["Ti", 0.185, 0.253, 0.6937], ["O", 0.3318, 0.1148, 0.4622], ["O", 0.8426, 0.8055, 0.2452], ["O", 0.4246, 0.9413, 0.4226], ["Ti", 0.5056, 0.1227, 0.4769], ["Si", 0.4245, 0.3755, 0.8404], ["Ti", 0.2259, 0.069, 0.6228], ["O", 0.4409, 0.306, 0.7882], ["O", 0.3306, 0.6733, 0.2761], ["O", 0.887, 0.0629, 0.4259], ["Si", 0.7453, 0.205, 0.2764], ["O", 0.7726, 0.8992, 0.6636], ["Ti", 0.6986, 0.5212, 0.3592], ["O", 0.8846, 0.0421, 0.5246], ["Ti", 0.2399, 0.312, 0.3235], ["O", 0.0406, 0.3557, 0.8162], ["Ti", 0.0184, 0.6257, 0.5325], ["O", 0.1507, 0.5891, 0.5301], ["O", 0.445, 0.9826, 0.52], ["Ti", 0.8072, 0.0456, 0.3576], ["O", 0.3356, 0.2621, 0.2829], ["O", 0.7989, 0.2425, 0.5714], ["O", 0.0486, 0.5007, 0.7344], ["O", 0.0602, 0.0556, 0.8099], ["O", 0.4981, 0.5387, 0.833], ["O", 0.9012, 0.4068, 0.6505], ["O", 0.4298, 0.5282, 0.4851], ["O", 0.6892, 0.7983, 0.8073], ["Ti", 0.4249, 0.5085, 0.4163], ["Ti", 0.2783, 0.9158, 0.3847], ["Ti", 0.8219, 0.298, 0.506], ["O", 0.0578, 0.3112, 0.681], ["O", 0.4601, 0.5044, 0.2419], ["Ti", 0.3935, 0.1596, 0.7483], ["O", 0.0945, 0.6577, 0.2542], ["Si", 0.3767, 0.194, 0.406], ["O", 0.7499, 0.1526, 0.6697], ["O", 0.1994, 0.3494, 0.5404], ["O", 0.0464, 0.081, 0.6898], ["Ti", 0.0564, 0.2418, 0.4364], ["O", 0.2081, 0.4365, 0.4404], ["O", 0.3296, 0.7869, 0.5952], ["Si", 0.9709, 0.7645, 0.6265], ["Si", 0.9666, 0.4228, 0.7858], ["O", 0.3547, 0.5725, 0.581], ["Si", 0.7708, 0.272, 0.6293], ["O", 0.3362, 0.3076, 0.3966], ["O", 0.6739, 0.8606, 0.4685], ["O", 0.5337, 0.3286, 0.2131], ["O", 0.6496, 0.0305, 0.8032], ["O", 0.9005, 0.1094, 0.8539], ["O", 0.8844, 0.3527, 0.2755], ["O", 0.1262, 0.0371, 0.5545], ["O", 0.4964, 0.3408, 0.8867], ["O", 0.8723, 0.7246, 0.6772], ["Ti", 0.0078, 0.349, 0.3198], ["Si", 0.1232, 0.9568, 0.8145], ["O", 0.3885, 0.1157, 0.5971], ["O", 0.3736, 0.7286, 0.4866], ["H", 0.6768, 0.1287, 0.196], ["H", 0.564, 0.2638, 0.2184], ["H", 0.9237, 0.8016, 0.24], ["H", 0.0153, 0.5714, 0.2476], ["H", 0.5798, 0.4138, 0.8995], ["H", 0.2257, 0.0011, 0.8916], ["H", 0.9271, 0.711, 0.909], ["H", 0.8705, 0.1671, 0.8687]]}, "definitions": "The barrier for holes is the channel's valence edge less the insulator's, and that for electrons is the insulator's conduction edge less the channel's. By our own rule, the glass's valence edge passes over one filled level for every 20 anions, which in oxides usually puts it 0.2 to 0.7 eV under the highest, and with nitrogen can put it further. Its conduction edge passes over up to as many empty levels that are spread over fewer than ten atoms.", "run_times": ["r²SCAN and HSE06 on the channel in our DFT code, 2 runs (3 to 12 atoms): 10 to 58 s each on 16 vCPUs (AMD EPYC).", "melt, quench and vibrations of the glass with PET-MAD, 6 runs (105 atoms): 3,016 to 3,149 s each on 4 vCPUs (AMD EPYC).", "r²SCAN relaxation of the glass in our DFT code, 6 runs (105 atoms): 225 to 812 s each on 16 vCPUs (AMD EPYC, Intel Xeon).", "levels of the glass in our DFT code, once with HSE06 and twice with dielectric-dependent PBE0, 6 runs (105 atoms): 251 to 456 s each on 16 vCPUs (AMD EPYC, Intel Xeon).", "melt and quench of the film with PET-MAD, 16 runs (141 atoms): 1,020 to 3,281 s each on 4 vCPUs (AMD EPYC, Intel Xeon).", "relaxation of the sheet on the film with PET-MAD and D3, 16 runs (177 atoms): 425 to 999 s each on 4 vCPUs (AMD EPYC).", "r²SCAN+rVV10 relaxation of the stack in our DFT code, 16 runs (177 atoms): 89 to 363 s each on 16 vCPUs (AMD EPYC, Intel Xeon)."]}